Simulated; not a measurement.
{"formula": "La3Cu3Sb4", "space_group": "I-43d", "property": "self-trapping of a carrier as a small polaron", "of": {"carrier": "hole"}, "method": {"name": "r²SCAN supercell at one k-point, searched from several distortions in PBEsol, with the carrier's self-interaction avoided by taking its energy from an orbital of the distorted, neutral cell and its forces from a run with a twentieth of it", "program": "VASP 6.6.1, with our DFT code for the permittivities", "known_error": "In 34 cases in oxides and halides, of which only three were free holes, it agreed with measurement on whether a carrier traps itself."}, "notes": ["A starting distortion around a single atom was calculated for Sb, La and Cu.", "The values leave out spin–orbit coupling."], "caution": "The crystal's structure or ground state is in some doubt; see the notes after the results.", "values": {"trapping_energy_eV": 0.0}, "structure": {"cell": {"a": 9.888}, "sites": [["La", "12a", 0.375, 0, 0.25], ["Cu", "12b", 0.875, 0, 0.25], ["Sb", "16c", 0.0779, 0.0779, 0.0779]], "relaxed_in": "r²SCAN", "starting_structure": "a calculated one from the Materials Project"}, "ground_state": {"method": "r²SCAN", "program": "our DFT code", "energy_above_hull_meV_per_atom": 0, "magnetic_order": "none"}, "notes_on_the_results": {"notes": ["The supercell has 60 atoms, and its images lie 9.9 Å apart. In that cell, at one mean-value k-point, away from Γ, VASP relaxed three starting distortions with PBEsol, in which none bound the hole, and then the likeliest of them with r²SCAN. In r²SCAN, at that k-point, the undistorted cell's highest filled orbital is 50% on Sb, 27% on La and 23% on Cu, counting only what lies within spheres about the atoms.", "No self-trapped hole was found. From the likeliest starting structure it spread too far to count as localised in both functionals, even when the forces that it exerts on the atoms were artificially increased. So the trapping energy is given as 0. A large polaron, wider than the cell, isn't ruled out.", "The remaining notes are on the crystal's structure and ground state.", "The ground state's band edges weren't searched for again with spin–orbit coupling, so its gap with that may be too wide.", "In r²SCAN, a gap as narrow as this crystal's is often half the real one, or less."]}, "run_times": {"this_property": ["Our DFT code, r²SCAN single point (20 atoms, 3×3×3 k-mesh): 12 s on 4 vCPUs (Intel Xeon 6975P-C).", "Our DFT code, r²SCAN DFPT permittivity and Born charges with their ground state (20 atoms, 3×3×3 k-mesh): 15 min on 16 vCPUs (Intel Xeon).", "Our DFT code, r²SCAN DFPT Γ-point phonons with their ground state (20 atoms, 3×3×3 k-mesh): 24 min on 16 vCPUs (AMD EPYC)."]}}